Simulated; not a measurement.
{"title": "Diffusion of Bi through θ-TaN, by N vacancies", "series": ["Bi in conducting nitrides, on a non-metal's site", "Guests in θ-TaN, on the N site"], "method": "Plane-wave PAW DFT in our DFT code, in a neutral periodic cell of the ideal crystal, of fixed size, at 0 K, with no zero-point energy or spin–orbit coupling. The learned potential PET-OMat-S 1.0 proposed starting structures, and gives none of the values. r²SCAN relaxed them with quicker settings: a 2×2×2 k-mesh, a smearing of 0.2 eV, coarser grids, larger cores for a host's late metals, and plane waves that fade out around 390 eV. r²SCAN's energies are single points at those structures, on a 6×6×6 mesh (interpolated from a coarser one) with that cutoff at 510 eV and a search for lower electronic and magnetic states, and are extrapolated from a smearing of 0.1 eV to none. PBEsol, RPBE and optB86b-vdW gave single points on the coarse mesh, with spin only where r²SCAN has moments and with those structures stretched to each one's own lattice, and take r²SCAN's correction for the mesh. Tantalum has 13 valence electrons.", "search": "The potential found 7 forms and tried 31 paths between them. r²SCAN then made 7 relaxations, screened the saddles that could matter by single points, and made 5 climbing-image elastic bands, from bent starts. No saddle's vibrations were calculated. The search allows one vacancy, within 5.2 Å of the guest, and at most one host atom on a wrong site, so it leaves out clusters of vacancies. This is diffusion through the perfect lattice, while in a real film grain boundaries are often much faster.", "definitions": "The migration barrier is the highest saddle of the lowest path found on which the guest can travel without end, over the defect's lowest form. The pair has to travel as a whole, so the vacancy must also get round the guest, or leave it and come back. A binding energy is positive where the two attract. The activation energies are the highest saddle over the lone guest on its site, with and without the cost of making the vacancy, and hold at low temperature while few guests are paired. But where a vacancy costs less than the binding energy, most guests on these sites are paired in equilibrium, so the one with equilibrium vacancies counts from the pair, and equals the migration barrier. Clusters aren't allowed for. A guest that prefers another sort of site has to pay that difference too. A removed host atom goes to a reservoir at either of two limits. Each is where the host meets that pure element (body-centred cubic Ta; N₂ gas) or, if that comes first, where the other element's vacancies cost nothing. Each method has its own limits, which are named as in r²SCAN. These are outer bounds, which ignore antisites, the host's other compounds and any that the guest would form. A relaxation volume is by how much the defect would swell the crystal at a fixed shape (which the bulk modulus also assumes), and directions are on the conventional cell's three axes.", "known_errors": "Against measurements, the main method's activation energies with equilibrium vacancies, taken at a pure element's chemical potential or midway between the two and not at these records' narrower limits, were 51% off on average (2.25 eV, and at worst 101% too high, for Mo in MoSi₂) for 10 cases in TiC, ZrC, NbC, NiAl, MoSi₂, TiSi₂, CoSi₂ and TiN, and 9 were too high. That misses our mark for the values. The other functionals erred alike. The cell's size and the search's limits explain a part. The rest, which wasn't tested, is probably that real samples are off stoichiometry, and diffuse by clusters of defects or along boundaries. So diffusion in a real film may be many decades faster. The barrier wasn't checked apart from the other terms. In tests, a final mesh 1.6 times as dense moved 9 barriers by 0.01 eV on average (0.4% of their size, and 0.03 eV at most), and 21 vacancies' formation energies by 0.03 eV on average (1.4% of their size, and 0.13 eV at most). Cells of twice the size moved 14 barriers by 0.09 eV on average (3.0% of their size, and 0.39 eV at most), and 12 vacancies' formation energies by 0.07 eV on average (2.3% of their size, and 0.29 eV at most). VASP in our DFT code's place moved 7 barriers by 0.01 eV on average (0.3% of their size, and 0.02 eV at most), and 4 vacancies' formation energies by 0.01 eV on average (0.3% of their size, and 0.02 eV at most). The search can miss a lower path or form. Of 53 routes that a test searched again, twice as hard and with other potentials, 4 ended with a saddle or a resting form over 0.1 eV lower, and 2 with one that much higher, by up to 23% of the barrier. Binding energies are less sure in proportion. The denser mesh moved 7 of them by 0.03 eV on average (9% of their size, and 0.06 eV at most), and the larger cells moved 10 by 0.04 eV (10%, and 0.14 eV at most).", "doubts": ["Some of these results are doubtful; see the notes after them."], "host": {"name": "θ-TaN", "structure": "WC type", "space_group": "P-6m2 (187)", "r²SCAN lattice constants, Å": [2.936, 2.936, 2.885], "r²SCAN bulk modulus, GPa": 357, "supercell": "128 sites, at least 11.54 Å from their images", "formation energy, eV per atom": {"r²SCAN": -1.33, "PBEsol": -1.33, "RPBE": -0.94, "optB86b-vdW": -1.33}, "r²SCAN mean Bader charges, e": {"Ta": 1.66, "N": -1.66}, "r²SCAN chemical potentials, in eV from the pure elements'": {"Ta-rich": {"Ta": 0.0, "N": -2.65}, "N-rich": {"Ta": -2.65, "N": 0.0}}}, "values": {"migration barrier, eV": {"r²SCAN": 4.7, "PBEsol": 4.26, "RPBE": 4.13, "optB86b-vdW": 4.26}, "vacancy's formation energy, eV": {"against pure N": {"r²SCAN": 5.17, "PBEsol": 5.04, "RPBE": 4.18, "optB86b-vdW": 5.05}, "Ta-rich": {"r²SCAN": 2.52, "PBEsol": 2.37, "RPBE": 2.29, "optB86b-vdW": 2.38}, "N-rich": {"r²SCAN": 5.17, "PBEsol": 5.04, "RPBE": 4.18, "optB86b-vdW": 5.05}}, "activation energy with equilibrium vacancies, eV": {"Ta-rich": {"r²SCAN": 6.65, "PBEsol": 6.1, "RPBE": 5.89, "optB86b-vdW": 6.12}, "N-rich": {"r²SCAN": 9.3, "PBEsol": 8.77, "RPBE": 7.78, "optB86b-vdW": 8.79}}, "binding energy of the lowest pair, eV": {"r²SCAN": 0.57, "PBEsol": 0.53, "RPBE": 0.53, "optB86b-vdW": 0.52}, "activation energy at a fixed concentration of vacancies, eV": {"r²SCAN": 4.13, "PBEsol": 3.73, "RPBE": 3.61, "optB86b-vdW": 3.74}, "r²SCAN binding energy of a pair 5.09 Å apart, partly with the quicker settings, eV": 0.14, "the path's highest hop that moves the guest": {"in which": "the guest moves 2.77 Å", "its top over the lowest pair, eV": {"r²SCAN": 3.82, "PBEsol": 3.62, "RPBE": 3.35, "optB86b-vdW": 3.56}}, "directions": "That barrier is for travel within the (0 0 1) plane or any equivalent. A vacancy that goes further than 5.2 Å from the guest wasn't tried, and might open more directions at that barrier.", "migration barrier in all three dimensions (an upper bound), eV": {"r²SCAN": 5.94, "PBEsol": 5.81, "RPBE": 5.62, "optB86b-vdW": 5.79}, "agreement": "r²SCAN, PBEsol, RPBE and optB86b-vdW put the migration barrier from 4.13 to 4.70 eV, a spread of 12% of r²SCAN's value."}, "rates": {"about": "Each is log₁₀ of a rate in s⁻¹, as ν exp(−E/kT) with that functional's energy. ν is 14 THz, the frequency in a sine-shaped well of the limiting hop's r²SCAN height, length and mass. That leaves out the entropy and the number of equivalent hops, which can add two or more decades, and an error of 0.1 eV is 0.75 decades at 400 °C.", "one pair's passages over the highest saddle": {"100 °C": {"r²SCAN": -50.3, "PBEsol": -44.3, "RPBE": -42.7, "optB86b-vdW": -44.4}, "400 °C": {"r²SCAN": -22.0, "PBEsol": -18.7, "RPBE": -17.8, "optB86b-vdW": -18.7}, "800 °C": {"r²SCAN": -8.9, "PBEsol": -6.8, "RPBE": -6.3, "optB86b-vdW": -6.9}}}, "the lowest form, in r²SCAN": {"form": "The guest is on a site of N, 0.09 Å from its centre. Empty site: N (2.8 Å from the guest).", "guest's nearest atoms' distances, Å": {"Ta": [2.47, 2.47, 2.47, 2.49, 2.5, 2.5], "N": [3.0, 3.0, 3.0, 3.01, 3.01, 3.01, 3.04]}, "guest's Bader charge, e": -0.78, "guest's Bader volume, Å³": 18.5, "guest's moment, μB": 0.0, "relaxation volume, Å³": 24.7, "atoms around the guest (x y z from it, Å)": "Ta 1.71 0.99 -1.49; Ta 0.00 -1.97 -1.49; Ta -1.71 0.99 -1.49; Ta 1.62 0.93 1.65; Ta -1.62 0.93 1.65; Ta 0.00 -1.87 1.65; N 1.52 2.59 0.09; N -1.52 2.59 0.09; N 3.00 0.02 0.09; N -3.00 0.02 0.09; N 1.48 -2.61 0.09; N -1.48 -2.61 0.09; N 0.00 0.00 3.04"}, "the highest saddle, in r²SCAN": {"on a hop in which": "an atom of N moves 2.9 Å", "that atom's nearest atoms' distances, Å": {"Ta": [2.03, 2.03, 2.27, 2.27, 2.42, 2.42], "N": [2.23]}, "guest's nearest atoms' distances, Å": {"Ta": [2.45, 2.45, 2.47, 2.47, 2.5, 2.5], "N": [2.95, 2.95, 2.99, 2.99, 3.03, 3.04, 3.05]}, "guest's Bader charge, e": -0.79, "guest's Bader volume, Å³": 18.4, "guest's moment, μB": 0.0, "relaxation volume, Å³": 26.6, "atoms around the guest (x y z from it, Å)": "Ta -1.55 0.98 -1.63; Ta -1.55 0.98 1.63; Ta 0.11 -1.90 -1.59; Ta 0.11 -1.90 1.59; Ta 1.70 0.94 -1.57; Ta 1.70 0.94 1.57; N -1.38 -2.61 0.00; N -1.42 2.59 0.00; N 0.10 0.00 -2.98; N 0.10 0.00 2.98; N 1.60 2.58 0.00; N 1.58 -2.60 0.00; N 3.05 0.03 0.00"}, "path": {"about": "Energies here are r²SCAN's with the quicker settings, over form A, which is the lowest with the final ones. These hops can be repeated without end, and each round advances the guest by 2.54 Å along [1 2 0] on average.", "forms": {"A": {"energy, eV": 0.0, "form": "The guest is on a site of N, 0.09 Å from its centre. Empty site: N (2.8 Å from the guest)."}, "B": {"energy, eV": 0.12, "form": "The guest is on a site of N, 0.09 Å from its centre. Empty site: N (2.9 Å from the guest)."}, "C": {"energy, eV": 0.59, "form": "The guest is on a site of N, 0.0 Å from its centre. Empty site: N (5.1 Å from the guest)."}, "D": {"energy, eV": 0.43, "form": "The guest is on a site of N, 0.02 Å from its centre. Empty site: N (5.1 Å from the guest)."}}, "hops": [{"from": "B", "to": "C", "in which": "an atom of N moves 2.9 Å", "top, eV": 4.7}, {"from": "C", "to": "B", "in which": "an atom of N moves 2.9 Å", "top, eV": 4.7}, {"from": "B", "to": "D", "in which": "an atom of N moves 2.87 Å", "top, eV": 4.41}, {"from": "D", "to": "B", "in which": "an atom of N moves 2.87 Å", "top, eV": 4.41}, {"from": "B", "to": "B", "in which": "the guest moves 2.77 Å", "top, eV": 3.76}]}, "notes_on_the_results": {"doubts": ["The final run for another saddle fell 0.25 eV into another electronic or magnetic state, and the atoms weren't relaxed again."]}, "run_times": ["r²SCAN relaxation of the perfect supercell, in our DFT code (128 atoms): 56 s on 16 vCPUs (AMD EPYC).", "r²SCAN single points at the full cutoff, on the fine mesh with a search for lower electronic states, and on the coarse mesh, in our DFT code, 2 runs (127 to 128 atoms): 532 to 615 s each on 16 vCPUs (AMD EPYC).", "single points in PBEsol, RPBE, optB86b-vdW, in our DFT code, 2 runs (127 to 128 atoms): 117 to 130 s each on 8 vCPUs (AMD EPYC).", "relaxations of a reference crystal or molecule in each functional, in our DFT code, 8 runs (1 to 6 atoms): 5 to 62 s each on 8 vCPUs (AMD EPYC).", "a search for forms and paths with the learned potential PET-OMat-S 1.0, which only proposes structures (127 atoms): 562 s on 8 vCPUs (Intel Xeon).", "a stretch of the search for the lowest path, which is many r²SCAN relaxations and elastic bands, in our DFT code (127 atoms): 171 s on one H100.", "r²SCAN single points at the full cutoff, on the fine mesh with a search for lower electronic states, and on the coarse mesh, in our DFT code, 6 runs (127 to 128 atoms): 32 to 105 s each on one H100.", "single points in PBEsol, RPBE, optB86b-vdW, in our DFT code, 2 runs (127 to 128 atoms): 16 to 90 s each on one H100.", "a search for single sites' forms with the learned potential PET-OMat-S 1.0, which only proposes structures, 2 runs (127 to 128 atoms): 49 to 379 s each on 4 vCPUs (AMD EPYC, Intel Xeon).", "r²SCAN relaxations of one site, in our DFT code, 2 runs (127 to 128 atoms): 54 to 106 s each on 8 vCPUs (AMD EPYC, Intel Xeon 6975P-C)."]}